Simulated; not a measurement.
{"series": "Core levels of SiHx, as free molecules", "what_changes": "the number of H", "about": "These values are gathered from the members' own records, and the series may have further members that aren't given here. A pair of members is compared in the methods that have both. The methods disagree on it if two put it in opposite orders, each by more than any stated margin, and it's otherwise too close to tell if one is within that margin. Signs are counted likewise. A percentage is null where the mean size is within the margin. Agreement between methods doesn't show that they're right.", "quantities": [{"quantity": "Si 2p3/2 binding energy from the vacuum level, in eV", "methods_and_checks": ["Plane-wave PAW DFT in VASP 6.6.1, as the difference of total energies with and without a core hole, corrected on a surface for the hole's periodic images. Each functional takes the same structure, which r²SCAN+rVV10 in our DFT code relaxed, mostly from a learned potential's proposal. Each element's binding energies are tied to one measured line, so the functionals' agreement on their size shows little, and it's their changes between members that test them. The runs have a frozen core, and on our test molecules r²SCAN's 2p shifts of Al, Si, P and S were on average 6 to 7% larger than all-electron PySCF's, by up to 0.6 eV, and some metals' were off by as large a share or more. A small shift whose initial- and final-state parts nearly cancel can be off by a larger one. A member with unlike atoms of an element gives the sort that its note names. Unless the quantity names an element, that atom can be of another element from one member to the next, as the one that binds comes first. Outside metals each face has its own zero, its vacuum level, so a change of binding energy between faces includes that of their potentials, and spectra wouldn't show it as it stands. Members can differ in their site and coverage, and their own records have the known errors."], "members": [{"member": "SiH2", "note": "2p3/2 of Si bonded to 2 H", "r²SCAN": 108.28, "HSE06": 108.31, "RPBE": 108.3, "PBEsol": 108.42}, {"member": "SiH4", "note": "2p3/2 of Si bonded to 4 H", "r²SCAN": 107.1, "HSE06": 107.1, "RPBE": 107.1, "PBEsol": 107.1}], "agreement": {"margin": 0.1, "all methods": {"on_each_member's_sign": {"agree": 2, "disagree": 0}, "on_each_pair's_order": {"agree": 1, "disagree": 0}}, "HSE06 against r²SCAN": {"on_each_member's_sign": {"agree": 2, "disagree": 0}, "on_each_pair's_order": {"agree": 1, "disagree": 0}, "mean_difference": 0.015, "mean_absolute_difference_as_percent_of_the_mean_size": 0.0, "mean_absolute_difference_in_changes_between_members_as_percent_of_their_mean_size": 2.5}, "RPBE against r²SCAN": {"on_each_member's_sign": {"agree": 2, "disagree": 0}, "on_each_pair's_order": {"agree": 1, "disagree": 0}, "mean_difference": 0.01, "mean_absolute_difference_as_percent_of_the_mean_size": 0.0, "mean_absolute_difference_in_changes_between_members_as_percent_of_their_mean_size": 1.7}, "PBEsol against r²SCAN": {"on_each_member's_sign": {"agree": 2, "disagree": 0}, "on_each_pair's_order": {"agree": 1, "disagree": 0}, "mean_difference": 0.07, "mean_absolute_difference_as_percent_of_the_mean_size": 0.1, "mean_absolute_difference_in_changes_between_members_as_percent_of_their_mean_size": 11.9}}}]}